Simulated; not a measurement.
{"defect": "a vacancy of O", "place": "2.5 Å into the amorphous Al₂O₃ from interface 1, the upper As-terminated (001) face of GaAs under Al₂O₃", "stack": "Al₂O₃ on As-terminated GaAs(001)", "series": ["the O vacancy in a stack of Al₂O₃ on As-terminated GaAs(001), by its depth at interface 1, the upper As-terminated (001) face of GaAs under Al₂O₃"], "model": "The clean cell has 242 atoms and is 11.3 × 11.3 Å in the plane. It repeats 19 Å of GaAs and 12 Å of amorphous Al₂O₃, with no vacuum. The cell is a periodic stack of 19 Å of GaAs(001), at its own r²SCAN lattice in the plane, and 12 Å of amorphous Al₂O₃, of about 3.1 g/cm³. The channel's two faces have 12 As–Al and 4 As–H bonds, and 4 As–As between their own atoms. The film has just enough oxygen to close every shell. The learned potentials NEP89 and PET-MAD melted the film and cooled it over about 110 ps, with restraints that kept the faces' chosen bonds, the layers and a small dipole, and kept it from crystallising. It was chosen from several such quenches for a clean gap and a weak field in the channel, in r²SCAN. r²SCAN made and undid 24 defects in it, to let it settle, and relaxed its atoms and its period. A real interface has many local structures, and this is only one model. Its faces' As was allowed to bond to the film's metal but not to O, which sets a large dipole. Eight As atoms there are threefold. In HSE06 the film's bands, and probably its defects' levels with them, lie 1.0 eV lower against the channel than on a cation-terminated (001) face, and the barrier for electrons is 0.4 eV in place of 1.4. Measured barriers are nearer the latter.", "method": "Plane-wave PAW DFT in our DFT code, with waves that fade out about a cutoff of 510 eV and end at 561, the one k-point (¼, ¼, ¼) and 0.01 eV of Gaussian smearing. The meta-GGA r²SCAN and the screened hybrid HSE06 each relaxed all the atoms, at a fixed lattice. The learned potential PET-MAD, which knows no charge, relaxed 48 starts near this site and proposed 13 forms. Rough neutral single points, and then the relaxed states' orbitals, suggested which charges could be stable with the Fermi level between about -1.6 and 1.5 eV on HSE06's scale below. No charge past ±4 was tried, nor past ±2 in a cell that differs from the clean one only by an O atom or an added H. r²SCAN relaxed the likeliest forms, and some that were built by rule, with the charge +2, +1 or 0. In each charge that it held, it also relaxed any new form among the lowest two that another learned potential found from those forms and 32 or more distortions. That search had two rounds, whose starts and forms are counted together, repeats included. The second had more and other distortions, and handed up to twice as many forms to r²SCAN. HSE06 relaxed the lowest of them and further starts, with the charge +2, +1 or 0. Each charge's lowest state was then solved again, in every functional, with a free spin and a search for lower electronic states. A charge counts only if it stays at the defect. Its periodic images are removed by this study's own solution of Komsa and Pasquarello's model, with a Gaussian charge and a fitted dipole between layers of calculated permittivity, lined up at the far atoms. As a check, HSE06 relaxed each state again in a cell of twice the area, without that search. A layer's band edges are calculated apart, in the same functional on a k-mesh, and lined up by the potential at its inner atoms. They are the bulk material's, and lack a thin layer's confinement, though a monolayer's are those of the lone sheet. A crystal's have r²SCAN's shift from spin–orbit coupling, which nothing else has, and a glass's lie in the tails of its bands. No energy has vibrations or temperature.", "known_errors": "Against 10 measured levels of dangling bonds at Si and SiC under SiO₂, HSE06 was 0.58 eV off on average (28% of the gap). That failed our check, as it did no better between like cases than predicting no change. On Si its +1/0 levels were on average 0.31 eV too low (28%), and its 0/−1 levels 0.13 eV too high (12%). On SiC those of a C adatom over a second-layer C, which may not be the measured centre, were 2.01 eV too high (62%). Against 46 measured levels of main-group defects in bulk crystals, placed in the middle of such stacks' channels, HSE06 gave a value for 43, and was 0.13 eV off on average (7% of the gap). That missed our marks, but beat predicting no change between like cases. Against 24 measured levels of transition metals placed likewise, HSE06 was 0.18 eV off on average (13% of the gap). That passed our check. Against 9 measured levels in insulators, which are less surely assigned, HSE06 gave a value for 7, and was 0.54 eV off on average (8% of the insulator's calculated gap), mostly too low. That missed our marks, but beat predicting no change between like cases. Against 36 measured valence offsets at insulators, HSE06 was 0.73 eV off on average (36% of their size), mostly too low. That missed our marks, but beat predicting no change between like cases. HSE06's isotropic hyperfine couplings were a median of 22% from 9 measured ones. That missed our marks, but beat predicting no change between like cases. This stack's HSE06 barrier for holes from GaAs into amorphous Al₂O₃, as a mean over its interfaces, is 1.01 eV (36%) over the median of 3 laboratories' measurements, which span 0.7 eV. This stack's HSE06 barrier for electrons from the valence edge of GaAs into amorphous Al₂O₃, as a mean over its interfaces, is 1.87 eV (54%) under the median of 2 laboratories' measurements. A 4×4 k-mesh moved r²SCAN's formation energies of seven defects by up to 0.03 eV (about 1%) in a stack on Si that is 12 Å wide, and a Si vacancy's by 0.18 eV (about 5%) in one of 11 Å. The search for forms had one round unless the method says two, and it can miss a lower one, above all in a glass. After one round, a harder search put some charge over 0.1 eV lower in r²SCAN in 18 of 70 random defects, by 0.55 eV on average (19% of those formation energies) and up to 1.3. After two, a third round did so in 8 of 50 others, by 0.47 eV on average (23% of those formation energies) and up to 1.0. A state with fewer than two unpaired electrons had our DFT code's light search for lower electronic states, and its standard one lowered none of 180 such states. In 139 defects, VASP's r²SCAN levels on the same structures differed by 0.02 eV on average (0.8% of the first layer's HSE06 gap).", "notes": ["No vacancy was annealed. An ionic glass can close up around an ionised one, so charge +2 may reach lower forms, which would raise its levels. In two bulk cells of amorphous IGZO, anneals gained 0.5 to 0.9 eV, though much of that may have been the glass's own ageing.", "The defect may have further levels in its own layer's wider gap, since a charge whose orbital lies in the bands of GaAs can't be kept on it here.", "At a level outside the gap of GaAs, one of the two charges would in time give its carrier to those bands. It stays at the defect here, since this thin cell's gap is wider or its own atoms hold it."], "conventions": "Edges, levels and orbitals count from each functional's own valence edge of GaAs, where that layer comes nearest to the defect. A formation energy has the Fermi level there, and exchanges atoms with O₂ molecules. Atoms keep their numbers in the clean stack. The near atoms' places count from the defect's centre, with z across the layers. Each is at its periodic image nearest that, so a bond may cross the cell's edge. An IAO charge is an atom's charge in our DFT code's intrinsic atomic orbitals. A distortion includes any shift of whole layers against each other, which so small a cell can exaggerate.", "the_site_in_the_clean_stack_in_HSE06": {"atoms": [{"atom": "O218", "bonds_angstrom": ["Al 1.757", "Al 1.839", "Al 1.881"], "bond_angles_degrees": [91.8, 124.8, 139.6], "iao_charge": -0.9}], "distances_between_its_neighbours_angstrom": [2.67, 3.19, 3.41]}, "band_edges_eV": {"HSE06": {"GaAs": {"valence": 0.0, "conduction": 1.25}, "amorphous Al₂O₃": {"valence": -3.95, "conduction": 1.49}}, "HISS": {"GaAs": {"valence": 0.0, "conduction": 1.62}, "amorphous Al₂O₃": {"valence": -4.54, "conduction": 1.97}}, "TASK": {"GaAs": {"valence": 0.0, "conduction": 1.56}, "amorphous Al₂O₃": {"valence": -3.67, "conduction": 2.45}}, "r²SCAN": {"GaAs": {"valence": 0.0, "conduction": 0.85}, "amorphous Al₂O₃": {"valence": -3.31, "conduction": 1.06}}, "G₀W₀ from HSE06, in the bulk crystal, on HSE06's scale, with no like correction to the defect's levels": {"known_error": "G₀W₀'s edges aren't shown to be better than the hybrids'. It has no vertex terms or vibrations, its gap of Si is 1.41 eV, or 26% over the 1.12 measured at room temperature, and a start from r²SCAN made seven crystals' gaps 6 to 15% narrower.", "GaAs": {"valence": -0.58, "conduction": 0.91}}}, "lowest held charges as the Fermi level rises through the gap of GaAs": {"HSE06": ["0"], "HISS": ["0"], "TASK": ["0"], "r²SCAN": ["0"]}, "charge_transition_levels": [{"charges": "+2/+1", "eV": {"HSE06": -0.31, "HISS": -0.21, "TASK": -0.62, "r²SCAN": -0.57}, "against GaAs": {"under the valence edge": ["HSE06", "HISS", "TASK", "r²SCAN"]}, "in_HSE06": {"both_charges_can_be_the_lowest": false, "note": "The two charges differ in their bonds, so the distortion and any relaxation energy include that rebonding, which may have a barrier.", "from the edges of GaAs, eV": {"over_valence": -0.31, "under_conduction": 1.56}, "from the edges of amorphous Al₂O₃, eV": {"over_valence": 3.63, "under_conduction": 1.81}, "at the fixed atoms of charge +2": {"vertical_level_eV": 1.17, "relaxation_energy_eV": 1.48}, "eV in a cell of twice the area": -0.25}}, {"charges": "+2/0", "eV": {"HSE06": -0.5, "HISS": -0.39, "TASK": -0.76, "r²SCAN": -0.7}, "against GaAs": {"under the valence edge": ["HSE06", "HISS", "TASK", "r²SCAN"]}, "in_HSE06": {"both_charges_can_be_the_lowest": true, "mass_weighted_distortion_angstrom_root_u": 9.9, "note": "The two charges differ in their bonds, so the distortion and any relaxation energy include that rebonding, which may have a barrier.", "from the edges of GaAs, eV": {"over_valence": -0.5, "under_conduction": 1.75}, "from the edges of amorphous Al₂O₃, eV": {"over_valence": 3.44, "under_conduction": 1.99}, "eV in a cell of twice the area": -0.46}}, {"charges": "+1/0", "eV": {"HSE06": -0.69, "HISS": -0.57, "TASK": -0.9, "r²SCAN": -0.82}, "against GaAs": {"under the valence edge": ["HSE06", "HISS", "TASK", "r²SCAN"]}, "in_HSE06": {"both_charges_can_be_the_lowest": false, "mass_weighted_distortion_angstrom_root_u": 3.5, "note": "The two charges differ in their bonds, so the distortion and any relaxation energy include that rebonding, which may have a barrier.", "from the edges of GaAs, eV": {"over_valence": -0.69, "under_conduction": 1.94}, "from the edges of amorphous Al₂O₃, eV": {"over_valence": 3.25, "under_conduction": 2.18}, "at the fixed atoms of charge +1": {"vertical_level_eV": 0.46, "relaxation_energy_eV": 1.16}, "eV in a cell of twice the area": -0.68}}], "U = E(q+1) + E(q−1) − 2E(q), in eV, by q": {"+1": {"HSE06": -0.38, "HISS": -0.36, "TASK": -0.28, "r²SCAN": -0.25}}, "charge_states": [{"charge": "+2", "formation_energy_eV": {"HSE06": 7.41, "HISS": 7.67, "r²SCAN": 8.09}, "in_HSE06": {"net_spin_moment_mu_B": 0, "atoms": [{"atom": "Al192", "bonds_angstrom": {"O164": 1.798, "O189": 1.817, "As103": 2.302}, "bond_angles_degrees": [87.1, 130.5, 142.3], "iao_charge": 1.02, "iao_charge_in_the_clean_stack": 1.11}, {"atom": "Al165", "bonds_angstrom": {"O170": 1.781, "O149": 1.786, "O129": 1.851, "O186": 1.976, "O187": 2.212}, "iao_charge": 1.32, "iao_charge_in_the_clean_stack": 1.31}, {"atom": "Al230", "bonds_angstrom": {"O168": 1.759, "O133": 1.781, "O137": 1.799, "O149": 1.804}, "bond_angles_degrees": [86.2, 91.3, 94.3, 104.3, 146.7, 150.2], "iao_charge": 1.35, "iao_charge_in_the_clean_stack": 1.32}], "distances_across_the_defect_angstrom": {"Al165–Al230": 3.08, "Al192–Al165": 4.62, "Al192–Al230": 4.74}, "new_bonds_angstrom": {"Al165–O187": 2.21}, "largest_move_of_a_host_atom_angstrom": {"within 5 Å": 0.91, "beyond": 0.17}, "included_correction_for_periodic_images_eV": 0.24, "near_atoms_angstrom": {"O186": [0.59, 2.12, -0.41], "Al230": [2.27, -0.36, 0.4], "Al165": [0.36, 1.79, 1.52], "O168": [1.72, -1.47, -0.85], "O129": [-0.97, 0.74, 2.26], "Al192": [-1.97, -0.54, -1.72], "O149": [2.01, 1.1, 1.42], "O189": [-2.82, 0.88, -0.96], "O137": [2.1, -1.74, 1.54], "O164": [-2.73, -1.56, -0.45], "Al140": [2.27, 1.95, -1.25], "Al213": [0.89, -2.46, -2.08], "O133": [3.32, 0.49, -0.77], "O126": [0.43, -3.46, -0.58], "O170": [-0.54, 3.32, 1.42], "Al152": [2.08, -3.0, 0.22], "As103": [-0.62, -1.12, -3.49], "O187": [0.86, 2.55, 3.54]}}, "change of HSE06's formation energy in a cell of twice the area, eV": -0.08}, {"charge": "+1", "formation_energy_eV": {"HSE06": 7.1, "HISS": 7.46, "r²SCAN": 7.51}, "in_HSE06": {"net_spin_moment_mu_B": 1, "atoms": [{"atom": "Al192", "bonds_angstrom": {"O164": 1.858, "O189": 1.876, "As103": 2.41}, "bond_angles_degrees": [85.0, 112.3, 124.9], "iao_charge": 0.76, "iao_charge_in_the_clean_stack": 1.11}, {"atom": "Al165", "bonds_angstrom": {"O170": 1.781, "O149": 1.792, "O129": 1.854, "O186": 1.909}, "bond_angles_degrees": [83.9, 88.2, 96.9, 115.1, 125.8, 148.8], "iao_charge": 1.22, "iao_charge_in_the_clean_stack": 1.31}, {"atom": "Al230", "bonds_angstrom": {"O168": 1.755, "O133": 1.79, "O137": 1.811, "O149": 1.824}, "bond_angles_degrees": [86.7, 90.5, 93.3, 102.5, 145.1, 157.1], "iao_charge": 1.31, "iao_charge_in_the_clean_stack": 1.32}], "distances_across_the_defect_angstrom": {"Al165–Al230": 2.94, "Al192–Al165": 3.34, "Al192–Al230": 3.87}, "largest_move_of_a_host_atom_angstrom": {"within 5 Å": 0.37, "beyond": 0.09}, "hirshfeld_spins": {"Al192": 0.35, "Al165": 0.15, "As103": 0.08, "Al230": 0.07}, "hyperfine_couplings_MHz": [{"atom": "Al192", "isotope": "Al-27", "isotropic": 406.4, "principal_values": [373.9, 376.5, 468.6]}, {"atom": "Al165", "isotope": "Al-27", "isotropic": 68.5, "principal_values": [61.2, 61.8, 82.5]}, {"atom": "As103", "isotope": "As-75", "isotropic": -0.2, "principal_values": [-35.3, -33.3, 68.1]}, {"atom": "O186", "isotope": "O-17", "isotropic": -51.3, "principal_values": [-66.9, -43.6, -43.4]}], "localised_orbitals": [{"eV": 0.33, "spin": "down", "filling": 0.0, "share_on_the_near_atoms": 0.8, "largest_shares": {"Al192": 0.29, "Al165": 0.11, "As103": 0.08, "O186": 0.07}}], "included_correction_for_periodic_images_eV": 0.07, "near_atoms_angstrom": {"Al192": [-1.43, -0.32, -1.12], "Al165": [0.14, 1.59, 1.12], "Al230": [2.18, -0.35, 0.27], "O186": [0.56, 2.2, -0.64], "O149": [1.86, 1.12, 1.3], "O129": [-1.03, 0.73, 2.27], "O168": [1.87, -1.55, -0.98], "O189": [-2.75, 0.98, -0.81], "O164": [-2.64, -1.5, -0.35], "O137": [2.07, -1.71, 1.46], "Al140": [2.28, 2.02, -1.35], "Al213": [0.91, -2.49, -2.15], "O133": [3.27, 0.54, -0.85], "O126": [0.44, -3.42, -0.61], "As103": [-0.7, -1.04, -3.3], "O170": [-0.52, 3.23, 1.33], "Al152": [2.12, -3.0, 0.17]}}, "change of HSE06's formation energy in a cell of twice the area, eV": -0.02}, {"charge": "0", "formation_energy_eV": {"HSE06": 6.4, "HISS": 6.89, "r²SCAN": 6.7}, "in_HSE06": {"net_spin_moment_mu_B": 0, "atoms": [{"atom": "Al192", "bonds_angstrom": {"O164": 1.916, "O189": 1.949, "As103": 2.497, "Al165": 2.815}, "bond_angles_degrees": [82.0, 86.7, 103.7, 113.6, 120.3, 134.1], "iao_charge": 0.63, "iao_charge_in_the_clean_stack": 1.11}, {"atom": "Al165", "bonds_angstrom": {"O149": 1.819, "O170": 1.836, "O129": 1.916, "O186": 2.0, "Al192": 2.815}, "iao_charge": 1.02, "iao_charge_in_the_clean_stack": 1.31}, {"atom": "Al230", "bonds_angstrom": {"O168": 1.767, "O133": 1.818, "O137": 1.838, "O149": 1.842}, "bond_angles_degrees": [86.0, 89.3, 91.6, 100.6, 138.4, 168.6], "iao_charge": 1.25, "iao_charge_in_the_clean_stack": 1.32}], "distances_across_the_defect_angstrom": {"Al165–Al230": 2.76, "Al192–Al165": 2.82, "Al192–Al230": 3.44}, "new_bonds_angstrom": {"Al165–Al192": 2.82}, "largest_move_of_a_host_atom_angstrom": {"within 5 Å": 0.25, "beyond": 0.06}, "included_correction_for_periodic_images_eV": 0.0, "near_atoms_angstrom": {"Al192": [-1.25, -0.24, -0.87], "Al165": [0.05, 1.43, 0.98], "Al230": [2.02, -0.33, 0.18], "O149": [1.82, 1.12, 1.3], "O186": [0.64, 2.32, -0.71], "O129": [-1.07, 0.74, 2.37], "O168": [1.93, -1.59, -1.05], "O137": [2.03, -1.7, 1.41], "O164": [-2.59, -1.48, -0.29], "O189": [-2.75, 1.01, -0.77], "O133": [3.21, 0.57, -0.86], "Al140": [2.29, 2.07, -1.39], "As103": [-0.74, -0.99, -3.2], "O170": [-0.54, 3.14, 1.29], "Al213": [0.91, -2.5, -2.18], "O126": [0.44, -3.42, -0.63], "Al152": [2.13, -3.0, 0.14]}}, "change of HSE06's formation energy in a cell of twice the area, eV": -0.01, "higher_forms_without_the_electronic_search": {"r²SCAN": [{"eV_higher": 0.58, "net_spin_moment_mu_B": 0, "new_bonds_angstrom": {"O186–Al192": 1.83}, "broken_bonds_angstrom": {"Al140–O186": 3.15, "O164–Al192": 2.73}}, {"eV_higher": 0.73, "net_spin_moment_mu_B": 0, "new_bonds_angstrom": {"Al165–Al192": 2.63, "O186–Al192": 2.01}, "broken_bonds_angstrom": {"O164–Al192": 2.85, "Al165–O186": 2.42}}]}}], "to_add_to_HSE06's_formation_energies_eV": {"with O from amorphous Al₂O₃ that is in equilibrium with the element Al": -5.0}, "agreement_of_the_functionals": {"formation_energies_of_one_sign": "3 of 3"}, "run_times": ["r²SCAN relaxation in our DFT code, 14 runs (241 to 242 atoms): 146 to 658 s each on 16 vCPUs (AMD EPYC, Intel Xeon).", "search of the defect's forms with the learned potential PET-MAD, 2 runs (241 atoms): 452 to 534 s each on 16 vCPUs (AMD EPYC).", "r²SCAN single point with a search for lower states in our DFT code, 4 runs (241 to 242 atoms): 100 to 284 s each on 32 vCPUs (AMD EPYC, Intel Xeon).", "r²SCAN rough single points on the proposed forms in our DFT code, 4 runs (241 atoms): 92 to 241 s each on 16 vCPUs (AMD EPYC, Intel Xeon).", "relaxations with a learned potential, and not DFT, 6 runs (241 atoms): 6 to 20 s each on one shared H100.", "HSE06 relaxation in our DFT code, 2 runs (242 to 484 atoms): 32 to 51 s each on one H200.", "HSE06 single point with a search for lower states in our DFT code (242 atoms): 48 s on one H200.", "HSE06 relaxation in our DFT code, 3 runs (241 atoms): 480 to 695 s each on 32 vCPUs (AMD EPYC, Intel Xeon).", "HSE06 single point with a search for lower states in our DFT code, 5 runs (241 atoms): 1,195 to 3,622 s each on 32 vCPUs (AMD EPYC, Intel Xeon).", "HISS single point with a search for lower states in our DFT code, 3 runs (241 atoms): 953 to 1,967 s each on 32 vCPUs (AMD EPYC, Intel Xeon).", "HISS single point with a search for lower states in our DFT code (242 atoms): 74 s on one H200.", "TASK single point with a search for lower states in our DFT code, 4 runs (241 to 242 atoms): 99 to 232 s each on 32 vCPUs (AMD EPYC, Intel Xeon).", "HSE06 relaxation in our DFT code, 3 runs (483 atoms): 59 to 105 s each on one H100."]}